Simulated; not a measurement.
{"formula": "BaRhRuO6", "space_group": "P312", "property": "lattice thermal conductivity", "of": {"temperature_K": 300}, "method": {"name": "the phonons' Boltzmann equation with three-phonon, four-phonon and isotope scattering but none by electrons or spins, and wave-like tunnelling between branches, on forces from r²SCAN", "program": "The DFT code, phono3py 4.13 and FourPhonon 1.3, with our own scripts for the force constants", "known_error": "In our test of r²SCAN near 300 K on 44 crystals that are bonded in three dimensions, it lay typically 13% above single crystals' measured values and 50% above polycrystals', and one in ten was off by a factor of 2. None of those was a metal or a magnet, or held hydrogen."}, "notes": ["The crystal is taken as perfectly ordered, and any mixing of its elements on one kind of site, as in a solid solution, would usually lower the conductivity, and greatly if their masses differ widely.", "The conductivity is a mean over directions, for the perfect lattice as it is at 0 K, whether or not that survives to this temperature.", "The force constants were fitted to the forces in 78 randomly displaced supercells, without the long-range forces of Born charges, for which the crystal's gap in r²SCAN is too narrow.", "The forces are those of the antiferromagnetic state that was calculated, at 0 K. Heat that the spins carry is left out, and so is their scattering of phonons. That scattering would lower the lattice's part, above all where the spins are disordered. In our test at 300 K, MnF₂, MnO and MnTe, and NiO and Fe₂O₃ with a U, came out at 0.7 to 1.4 times their measured conductivities, but Cr₂O₃ at 3.4 times.", "The strongest bonds set the cubic forces' share, which says little of a loosely held atom.", "The carriers' medians are weighted by the heat that each mode carries, and that of the free path needn't be the product of the other two. These medians follow whichever modes still carry the heat, so more scattering can raise them.", "The carriers' speed along a direction is only its part that way, and the figures that name no direction are of the mean.", "Branches are counted from the lowest at each wavevector.", "The phonons' mesh has 1,089 wavevectors, and a listed mode's share of the heat is that of all its equivalent wavevectors together. The modes nearest Γ also stand for the longer waves that the mesh misses, so their shares, and those of the lowest frequencies, depend on the mesh.", "Tunnelling between branches is in the conductivity, and is left out of the shares of the heat and of the medians.", "As calculated, the crystal has no gap, or one of under 0.1 eV. Heat that electrons carry, which is most of a good metal's, is left out, and so is their scattering of phonons.", "The heat capacity and the diffusivity too are the vibrations' alone.", "Wavevectors q are in the reciprocal axes of the conventional cell.", "The remaining notes are on the crystal's structure and ground state.", "The ground state leaves out spin–orbit coupling, which is strong on Rh and Ru, and can change or remove the moments, and with them the order and any gap.", "r²SCAN can choose the wrong magnetic order, or give one to a crystal that really has none."], "caution": "Some of these results are doubtful; see the notes after them.", "values": {"conductivity_W_per_m_K": 5.5, "conductivity_by_axis_W_per_m_K": {"a": 6.9, "b": 6.9, "c": 2.8}, "isotopically_pure_conductivity_W_per_m_K": 5.6, "conductivity_in_100_nm_grains_W_per_m_K": 4.5, "conductivity_by_axis_within_one_100_nm_grain_W_per_m_K": {"a": 5.8, "b": 5.8, "c": 2.1}, "frequency_below_which_heat_is_carried_in_100_nm_grains_cm-1": {"50%": 79, "90%": 276}, "percent_of_heat_by_the_lowest_three_branches_in_100_nm_grains": 52, "lattice_thermal_diffusivity_mm2_per_s": 2.6, "isochoric_heat_capacity_MJ_per_m3_K": 2.15, "heat_carriers": {"median_free_path_nm": 14, "median_speed_km_per_s": 2.6, "median_lifetime_ps": 7.0, "percent_of_heat_capacity_that_carries_half_the_heat": 5.1}, "heat_carriers_along_the_best_direction": {"median_speed_km_per_s": 2.1, "median_lifetime_ps": 6.4, "percent_of_heat_capacity_that_carries_half_the_heat": 3.3}, "heat_carriers_along_the_worst_direction": {"median_speed_km_per_s": 1.6, "median_lifetime_ps": 11, "percent_of_heat_capacity_that_carries_half_the_heat": 0.74}, "frequency_below_which_heat_is_carried_cm-1": {"50%": 66, "90%": 266}, "percent_of_heat_by_frequency_cm-1": {"0 to 50": 33, "50 to 100": 30, "100 to 150": 14, "150 to 200": 9, "200 to 250": 2, "250 to 300": 6, "300 to 350": 2, "over 350": 4}, "percent_of_heat_by_branch": {"1": 20, "2": 20, "3": 19, "4": 3, "5": 2, "6": 14, "7 to 27": 22}, "modes_that_carry_the_most_heat": [{"branch": 3, "at": "q = (1/11, 0, 0)", "equivalent_wavevectors": 6, "frequency_cm-1": 39, "speed_km_per_s": 5.5, "lifetime_ps": 30, "percent_of_heat": 5.2}, {"branch": 3, "at": "q = (1/11, 0, 1/9)", "equivalent_wavevectors": 12, "frequency_cm-1": 47, "speed_km_per_s": 5.0, "lifetime_ps": 13, "percent_of_heat": 3.4}, {"branch": 2, "at": "q = (1/11, 0, 1/9)", "equivalent_wavevectors": 12, "frequency_cm-1": 25, "speed_km_per_s": 2.6, "lifetime_ps": 34, "percent_of_heat": 2.4}, {"branch": 3, "at": "q = (0, 0, 1/9)", "equivalent_wavevectors": 2, "frequency_cm-1": 28, "speed_km_per_s": 4.0, "lifetime_ps": 53, "percent_of_heat": 1.9}, {"branch": 1, "at": "q = (1/11, 0, 1/9)", "equivalent_wavevectors": 12, "frequency_cm-1": 23, "speed_km_per_s": 2.9, "lifetime_ps": 17, "percent_of_heat": 1.5}, {"branch": 3, "at": "q = (1/11, 0, 2/9)", "equivalent_wavevectors": 12, "frequency_cm-1": 61, "speed_km_per_s": 3.7, "lifetime_ps": 9.9, "percent_of_heat": 1.1}, {"branch": 2, "at": "q = (1/11, 1/11, 0)", "equivalent_wavevectors": 6, "frequency_cm-1": 32, "speed_km_per_s": 2.8, "lifetime_ps": 30, "percent_of_heat": 1.0}, {"branch": 2, "at": "q = (1/11, 0, 2/9)", "equivalent_wavevectors": 12, "frequency_cm-1": 41, "speed_km_per_s": 2.5, "lifetime_ps": 16, "percent_of_heat": 0.8}], "heat_capacity_weighted_anharmonic_linewidth_percent_of_frequency": 1.5, "cubic_forces_at_classical_thermal_displacements_percent_of_harmonic": 17, "four_phonon_percent_of_heat_carrying_phonons_scattering": 7, "tunnelling_percent_of_conductivity": 6}, "structure": {"cell": {"a": 5.246, "c": 5.595}, "sites": [["Ba", "1a", 0, 0, 0], ["Rh", "1d", "1/3", "2/3", 0.5], ["Ru", "1f", "2/3", "1/3", 0.5], ["O", "6l", 0.3936, 0.0052, 0.3091]], "relaxed_in": "r²SCAN", "starting_structure": "a calculated one from the Alexandria database"}, "ground_state": {"method": "r²SCAN", "program": "dft", "energy_above_hull_meV_per_atom": 21, "magnetic_order": "antiferromagnetic"}, "notes_on_the_results": {"notes": ["The conductivity would be 8% higher without four-phonon scattering, and 1% lower in the relaxation-time approximation.", "Our own correction for the longest sound waves, which phono3py's mesh samples poorly, gives 6% of the conductivity.", "The grains' walls are taken to scatter every phonon. The conductivity in grains includes 0.31 W/(m K) of tunnelling, which was calculated again with the walls' scattering added to the modes' widths. The values by axis within one grain include tunnelling.", "Tunnelling isn't calculated again for the mean values without four-phonon scattering and with one isotope of each element, but is held at 0.31 W/(m K).", "By the fitted force constants, the lowest optical mode at Γ is 91 cm⁻¹, moving the atoms mostly perpendicular to c, with 68% of its kinetic energy on Ba, 11% on Rh, 10% on Ru and 10% on O; and the lowest mode of the waves that double the cell, at L, is 29 cm⁻¹, moving the atoms mostly perpendicular to c, with 43% of its kinetic energy on Ba, 22% on O, 17% on Rh and 17% on Ru. Under 40 cm⁻¹ the fit can be off by tens of cm⁻¹, and can hide a weak instability. A mode can be low because its atoms are heavy, so these shares needn't show which atom is held most loosely.", "A separate calculation of its harmonic spectrum, by frozen waves, found no imaginary mode at its own wavevectors.", "The remaining notes are on the crystal's structure and ground state.", "Without a U, the gap in r²SCAN of a compound with moments on an open d shell can be several times too narrow."]}, "run_times": {"this_property": ["Drawing of randomly displaced supercells: 2 s on 4 vCPUs (AMD EPYC).", "r²SCAN single point, 82 runs (spin-polarised): from 36 s (54 atoms, 20 k-points) to 4.2 min (90 atoms, 36 k-points) on 16 vCPUs (AMD EPYC), summing to 1.9 h.", "phono3py and FourPhonon, phonon Boltzmann transport with three-phonon scattering and randomly sampled four-phonon processes, after a fit of force constants to given forces (9 atoms, 1,089 three-phonon q-points): 5.5 min on 16 vCPUs (AMD EPYC).", "Together these used 33 vCPU-hours."]}}